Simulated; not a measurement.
{"formula": "KSi2P3", "space_group": "C2/c", "property": "point defect", "of": {"defect": "interstitial K"}, "method": {"name": "HSE06 supercell at one k-point, with the atoms held where r²SCAN left them after a search in PBEsol, and corrected for its size", "program": "VASP 6.6.1, with our DFT code for the band gap and the permittivities, and pydefect 0.10.1 for the correction", "known_error": "This sort of defect wasn't checked systematically, but donors' levels deeper than 0.1 eV were 0.3 eV from measured ones on average, and anion vacancies' 0.5 eV."}, "notes": ["Charges from +1 to −1 were calculated, in a supercell of 96 atoms whose images lie 10.2 Å apart. There, at one mean-value k-point, away from Γ, VASP relaxed seven defect structures with PBEsol, and then, with r²SCAN, the best at each charge that the defect held. A relaxation stops, often at its first step in the second functional, once it is predicted to gain under 4 meV more in the first or 8 meV in the second, and that gain is counted. One that runs out of steps may have up to 50 meV left. The size correction (after Kumagai and Oba) uses a static permittivity of 8.9 to 11.3 by axis.", "Only its likeliest places were calculated, so a lower one may have been missed. Only the nearest neighbours are listed, so longer bonds may be left out.", "A shallow level's depth isn't the hybrid's own, since the model takes its mass and permittivity from the study in r²SCAN.", "The remaining notes are on the crystal's structure and ground state.", "The gap in r²SCAN is typically 20 to 30% too narrow, by our tests."], "caution": "Some of these results are doubtful; see the notes after them.", "values": {"host_band_gap_eV": 1.68, "stable_charges": [1, 0], "transition_levels": [{"charges": "+1/0", "above_valence_band_eV": 1.64, "below_conduction_band_eV": 0.04, "kind": "shallow donor"}]}, "structure": {"cell": {"a": 10.17, "b": 10.169, "c": 21.15, "beta": 96.91}, "sites": [["K", "8f", 0.0791, 0.1877, 0.0678], ["K", "8f", 0.1703, 0.4371, 0.432], ["Si", "4e", 0, 0.0605, 0.25], ["Si", "4e", 0, 0.5643, 0.25], ["Si", "8f", 0.0311, 0.1876, 0.874], ["Si", "8f", 0.2191, 0.4376, 0.6265], ["Si", "8f", 0.2481, 0.1876, 0.75], ["P", "8f", 0.0786, 0.3129, 0.5637], ["P", "8f", 0.1019, 0.4306, 0.185], ["P", "8f", 0.1155, 0.0554, 0.6838], ["P", "8f", 0.1345, 0.1942, 0.3151], ["P", "8f", 0.1487, 0.3197, 0.8162], ["P", "8f", 0.1719, 0.0624, 0.9364]], "relaxed_in": "r²SCAN", "starting_structure": "a measured one from the Crystallography Open Database"}, "ground_state": {"method": "r²SCAN", "program": "our DFT code", "energy_above_hull_meV_per_atom": 0, "magnetic_order": "none"}, "notes_on_the_results": {"notes": ["VASP then ran HSE06 on two of the defect's structures and on the perfect cell, with the atoms held. Those are the states that were stable in r²SCAN or might become so, and the hybrid hasn't tested any other charge. The valence-band top is the perfect cell's highest level, moved by r²SCAN's step from its k-point to the true top, and the gap of 1.7 eV is HSE06's by our DFT code.", "As the Fermi level rises through the gap, the defect's charge goes from +1 to 0. (+1/0) is shallow: no deeper state of its electron was found, and a hydrogen-like model with a calculated band mass of 0.34 free-electron masses binds it by roughly 0.043 eV. No negative state was found to be stable in the gap.", "Counting from the valence-band top, the study from r²SCAN's energies, in the same gap, has (+1/0) shallow, about 0.043 eV from the conduction-band bottom by a hydrogen-like model.", "At a charge of +1, it has 4 P at 2.90 to 3.26 Å, 1 Si at 3.08 Å and 3 K at 3.12 to 3.23 Å.", "In HSE06 some of the charge is in a band at a charge of 0, so that state is left out.", "These further numbers aren't settled. A state at a charge of 0 isn't counted, since some of the charge is in a band. If it is counted, then by HSE06's own states, at +1 and 0, (+1/0) lies 0.19 eV inside the conduction band. The energy of so spread an electron depends on the cell. At its one k-point, the perfect crystal's lowest empty level lies 0.39 eV above the conduction-band bottom, and the electron gains up to 0.06 eV by exchange with itself."]}, "run_times": {"this_property": ["Our DFT code, r²SCAN single point (48 atoms, 15 k-points): 9 s on 16 vCPUs (AMD EPYC).", "Our DFT code, HSE06 single point with band energies (48 atoms, 9 k-points, bands at 1 k-point): 3.2 min on 32 vCPUs (Intel Xeon).", "Our DFT code, r²SCAN single point with band energies (48 atoms, 18 k-points, bands at 4 k-points): 28 s on 4 vCPUs (Intel Xeon 6975P-C).", "Our DFT code, r²SCAN DFPT Γ-point phonons, permittivity and Born charges with their ground state (48 atoms, 24 k-points, further k-points of its own for the field's response): 5.1 min on 16 vCPUs (AMD EPYC).", "pydefect, finite-size charge corrections, 8 runs: 2 to 3 s each on 4 vCPUs, summing to 19 s.", "Its runs, timed or not, include those on the perfect crystal, and the semilocal search for the defect's structures."]}}